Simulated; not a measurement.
{"formula": "LaMgRh", "space_group": "Pnma", "property": "Bader charges", "method": {"name": "r²SCAN, with Bader's analysis of the density", "program": "our DFT code", "known_error": "In our tests on over 100 crystals, our DFT code's and VASP's mean charges of an element differed by 0.01 e in the median, and by about 0.3 e at most, in perchlorates, where our DFT code's match a calculation with all the electrons."}, "notes": ["A Bader charge is not an oxidation state: in a salt it's usually smaller, and in an alloy it also counts how the atoms share the space.", "Our own script averages the atoms' charges, and gives any maximum of the density on a bond between two like atoms of a non-metal or metalloid to those atoms.", "Electrons between the atoms, as in an electride, count as an atom's unless the density has a maximum there.", "The remaining notes are on the crystal's structure and ground state.", "A crystal with this formula and space group has been made, but this one began from another, predicted structure, and needn't have the same arrangement of atoms."], "structure": {"cell": {"a": 7.303, "b": 4.171, "c": 8.886}, "sites": [["La", "4c", 0.0322, 0.25, 0.1815], ["Mg", "4c", 0.1329, 0.25, 0.5539], ["Rh", "4c", 0.2532, 0.25, 0.869]], "relaxed_in": "r²SCAN", "starting_structure": "a calculated one from the Alexandria database"}, "values": {"mean_charges_e": {"La": 1.23, "Mg": 1.35, "Rh": -2.59}, "mean_basin_volumes_Å3": {"La": 23.5, "Mg": 8.0, "Rh": 36.1}}, "ground_state": {"method": "r²SCAN", "program": "our DFT code", "energy_above_hull_meV_per_atom": 0, "magnetic_order": "none"}, "run_times": {"this_property": ["Our DFT code, r²SCAN single point with Bader charges (12 atoms, 320 k-points): 57 s on 4 vCPUs (Intel Xeon)."]}}